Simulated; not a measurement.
{"formula": "Rb7AuO2I2", "space_group": "Imm2", "property": "Mössbauer parameters", "of": {"nucleus": "197Au"}, "method": {"name": "r²SCAN+rVV10", "program": "dft", "known_error": "Those of linear gold(I) were 11 to 38% too small, and those of square-planar gold(III) up to 1.9 mm/s off, most of all where the measured one is near zero."}, "notes": ["Spin–orbit coupling is left out, which can move the gradients at and beside Au and I. In our tests it moved some heavy elements' by next to nothing, and Bi's in Bi₂Se₃ by over half.", "Where the asymmetry is near 1, the signs and Vzz's axis say little.", "The line was fitted to shifts from −1.47 to +2.45 mm/s, so one outside that range may be further off."], "caution": "The crystal's structure or ground state is in some doubt; see the notes after the results.", "values": {"sites": {"Au": {"isomer_shift_mm_per_s": null, "quadrupole_splitting_mm_per_s": -0.19, "Vzz_1e21_V_per_m2": -1.6, "asymmetry": 0.88, "Vzz_axis": "along a"}}}, "structure": {"cell": {"a": 4.745, "b": 26.548, "c": 7.412}, "sites": [["Rb", "2a", 0, 0, 0], ["Rb", "4d", 0, 0.0784, 0.4564], ["Rb", "4d", 0, 0.198, 0.171], ["Rb", "4d", 0, 0.3893, 0.4409], ["Au", "2b", 0, 0.5, 0.1562], ["O", "4d", 0, 0.0976, 0.1214], ["I", "4d", 0, 0.1994, 0.6708]], "relaxed_in": "r²SCAN+rVV10", "starting_structure": "a calculated one from the Alexandria database"}, "ground_state": {"method": "r²SCAN+rVV10", "program": "dft", "energy_above_hull_meV_per_atom": 103, "magnetic_order": "none"}, "notes_on_the_results": {"notes": ["The parameters are for atoms at rest. Velocities are for the γ ray of 77.3 keV. The splitting has the sign of eQVzz, for the ground level's tabulated quadrupole moment Q of +547 mb (Stone, IAEA, INDC(NDS)-0833, 2021).", "At Au the isomer shift comes out as +8.61 mm/s.", "By Löwdin's projections in the DFT code, Au's d orbitals hold 9.96 electrons, and dxy + dx²−y² − (dxz + dyz)/2 − dz² is 0.00, with z along the axis of Vzz. These counts move charge from anions to cations, so they compare only between sites with like neighbours, and to about 0.03 electron. A positive imbalance makes Vzz more positive, but uneven p orbitals, which aren't counted, often outweigh it.", "The isomer shift is against a source in Pt, from the density at the nucleus by a straight line that is fitted to the measured shifts of 12 sites. It misses those by nearly a fifth of their range, so the shift isn't given as a value.", "The remaining notes are on the crystal's structure and ground state.", "In our tests on compounds of Rh, Ir, Pd, Pt or Au with oxygen or a halogen, so narrow a gap in r²SCAN+rVV10 was typically 45 to 65% narrower than HSE06's, which may itself be too wide."]}, "run_times": {"this_property": ["r²SCAN+rVV10 single point with electric field gradients (12 atoms, 96 k-points): 25 s on 4 vCPUs (Intel Xeon).", "r²SCAN+rVV10 single point (12 atoms, 96 k-points): 89 s on 4 vCPUs (Intel Xeon).", "Together these used 7.6 vCPU-minutes."]}}